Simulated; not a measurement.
{"formula": "CoRu3Ir12", "space_group": "P4/mmm", "property": "relaxed structure and formation energy", "method": {"name": "r²SCAN", "program": "dft", "known_error": "On magnetic metals in our tests, it missed measured formation enthalpies by 0.08 eV per atom and volumes by 2% on average. Its competing phases and elements may have used any of our builds. Put on one zero, their energies agreed within 0.13 meV per atom in nine of ten, but about one magnetic run in fifty ended in another state."}, "notes": ["A learned potential took the relaxation's first steps, and DFT finished it. No distortion of lower symmetry was looked for, except any that an order of spins or orbitals brings, so the crystal may be unstable against one.", "The values with spin–orbit coupling rest on a further run, with no atom moved and the spins started along c. All the others leave it out.", "The hull is built from a list of measured and predicted phases of these elements, in the same method. Most of those were relaxed by a learned potential and then loosely by DFT, which in a few left the potential's cell as it was.", "In our tests the cohesive energies of 22 transition metals missed by 0.4 eV per atom on average, and a compound carries its elements' errors in proportion.", "The states at the Fermi level are averaged over about 0.1 eV.", "A label such as Ru1 counts that element's sites, in the structure's order.", "The formation energy is relative to ferromagnetic fcc Co (lower in r²SCAN than its usual form), hcp Ru and fcc Ir.", "Our list of phases has no other structure of this formula, so none was compared.", "r²SCAN puts the magnetic metals Cr, Fe and Co too low in energy beside many of their compounds, so one that has been made can seem unstable, most of all where that element is among its competing phases. In our tests, the formation energies of CoSb, Co₂P, Zr₂Co, HfCo₂, FeGe, FeSi and Cr₃Si lay about 0.1 to 0.2 eV per atom above measured ones, but those of Pt's alloys with Cr or Fe (CrPt₃, FePt, FePt₃ and Fe₃Pt) lay about as far below.", "r²SCAN can give a metal moments that are too large, or that the real one lacks, and can choose the wrong order."], "structure": {"cell": {"a": 3.818, "c": 15.263}, "sites": [["Co", "1a", 0, 0, 0], ["Ru", "1b", 0, 0, 0.5], ["Ru", "2g", 0, 0, 0.2461], ["Ir", "1c", 0.5, 0.5, 0], ["Ir", "1d", 0.5, 0.5, 0.5], ["Ir", "2h", 0.5, 0.5, 0.2499], ["Ir", "4i", 0, 0.5, 0.124], ["Ir", "4i", 0, 0.5, 0.3745]], "relaxed_in": "r²SCAN", "before_relaxation": {"source": "a calculated one from the Alexandria database", "space_group": "P4/mmm", "cell": {"a": 3.841, "c": 15.378}, "sites": [["Co", "1a", 0, 0, 0], ["Ru", "1b", 0, 0, 0.5], ["Ru", "2g", 0, 0, 0.2457], ["Ir", "1c", 0.5, 0.5, 0], ["Ir", "1d", 0.5, 0.5, 0.5], ["Ir", "2h", 0.5, 0.5, 0.2493], ["Ir", "4i", 0, 0.5, 0.1231], ["Ir", "4i", 0, 0.5, 0.3743]]}}, "values": {"formation_energy_eV_per_atom": -0.027, "energy_above_hull_meV_per_atom": 10, "cohesive_energy_eV_per_atom": 6.85, "band_gap_eV": 0.0, "states_at_fermi_level_per_eV_per_atom": 0.8, "unenhanced_sommerfeld_coefficient_mJ_per_K2_per_mol_of_atoms": 1.89, "density_g_per_cm3": 19.92, "volume_Å3_per_atom": 13.9, "magnetic_order": "antiferromagnetic", "kind_of_order_is_decided_in_this_method": true, "net_moment_μB_per_formula_unit": 0.0, "formation_energy_with_spin_orbit_eV_per_atom": -0.035, "band_gap_with_spin_orbit_eV": 0.0, "states_at_fermi_level_with_spin_orbit_per_eV_per_atom": 0.81, "dimensions_of_bonding": 3, "is_polar": false, "nearest_neighbours_Å": {"Ru–Ir": 2.67, "Co–Ir": 2.69, "Ir–Ir": 2.69}, "neighbours": {"Co": "12 Ir (8 at 2.69 and 4 at 2.70 Å) [cuboctahedron]", "Ru1 and Ru2": "12 Ir at 2.67 to 2.74 Å [cuboctahedron]", "Ir1": "8 Ir at 2.69 Å and 4 Co at 2.70 Å [cuboctahedron]", "Ir2, Ir3 and Ir5": "4 Ru at 2.70 to 2.74 Å and 8 Ir at 2.69 to 2.71 Å [cuboctahedron]", "Ir4": "2 Ru at 2.67 Å, 2 Co at 2.69 Å and 8 Ir (2 at 2.69, 4 at 2.70 and 2 at 2.71 Å) [cuboctahedron]"}, "shortest_distances_of_other_pairs_Å": {"Co–Ru": 3.76, "Co–Co": 3.82, "Ru–Ru": 3.82}, "lowest_mixture_of_other_formulas": [{"formula": "RuIr5", "space_group": "Cmmm", "share_of_atoms": 0.844, "formation_energy_eV_per_atom": -0.038, "structure_is_from": "Alexandria"}, {"formula": "RuIr", "space_group": "Pmma", "share_of_atoms": 0.094, "formation_energy_eV_per_atom": -0.052, "structure_is_from": "our own calculations"}, {"formula": "Co", "share_of_atoms": 0.062}], "energy_above_that_mixture_meV_per_atom": 10}, "run_times": {"relaxation_and_ground_state": ["The learned potential PET-OMat, first guess at the structure, which DFT may not use (16 atoms): 9 s on 4 vCPUs (AMD EPYC).", "r²SCAN single point, 4 runs (16 atoms): from 21 s (243 k-points, light settings) to 36 s (196 k-points, spin-polarised, light settings) on 4 vCPUs, summing to 1.9 min.", "r²SCAN single point, 9 runs (spin-polarised): from 8 s (16 atoms, 256 k-points, light settings) to 2.6 min (32 atoms, 352 k-points) on 16 vCPUs, summing to 6.8 min.", "r²SCAN relaxation, 4 runs (spin-polarised, 4 steps): from 14 s (16 atoms, 196 k-points) to 1.8 min (32 atoms, 352 k-points) on 16 vCPUs, summing to 3.9 min.", "r²SCAN single point with band energies (32 atoms, 352 k-points, bands at 122 k-points, spin-polarised): 3.7 min on 16 vCPUs (Intel Xeon).", "r²SCAN single point with density of states (32 atoms, 50 k-points, 400-point k-mesh for the density of states, spin-polarised): 86 s on 16 vCPUs (Intel Xeon).", "r²SCAN+SOC single point with density of states (32 atoms, 50 k-points, 400-point k-mesh for the density of states): 6.0 min on 16 vCPUs (Intel Xeon).", "Together these used 5.9 vCPU-hours."]}}